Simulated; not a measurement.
{"film": "amorphous In–Ga oxide (In:Ga = 1:2)", "defect": "an oxygen vacancy", "method": "Plane-wave PAW DFT in VASP 6.6.1, with the potentials In_d, Ga_d_GW, Zn, O and H, at 450 eV, in a periodic amorphous cell of about 72 metal atoms, made self-consistent at the one k-point (¼, ¼, ¼). Each run begins with a rough one in PBEsol, which in a charged cell gives a BRMIX warning, as it starts from neutral atoms. Every run is a single point at a structure that r²SCAN relaxed in our DFT code, in a cell that a learned potential had quenched. A defect's structure is a minimum from a search about one site. It needn't be the lowest there, nor its charge the stable one. The cell has one defect for about 100 O, and a uniform background cancels any charge. Its O are matched to the perfect film's by the least movement, which also names any vacant site, and a distance from the defect is from the nearest of that site and its H. The O K edge is the absorption of X-rays by one O's 1s electron, in the dipole approximation, as the mean of three polarisations. The cell is made self-consistent, without spin, with a whole 1s electron or half of one taken from that O and from the cell, in the meta-GGA r²SCAN or LAK. With that density held, the empty levels are found at four special k-points. A line's energy is its level, plus the cost in total energy of the whole hole in the same functional, plus one constant for each method, which puts crystalline ZnO's highest peak at 537.6 eV, the median of seven published spectra, which span 1.1 eV. Lines are Gaussians, 1 eV wide at half height, and there are no vibrations or excitations of a second electron. Everything is for 528 to 548 eV. The edge is where the cross-section first reaches 0.25 Mb, the mean energy is weighted by it, and a peak is a maximum that stands out by 3% of the highest. An initial-state shift is the depth of r²SCAN's 1s level with no hole, less the mean in the perfect cell. For that, the levels of the half of the atoms that lie furthest from the defect are aligned with the perfect cell's. The O is the hydroxyl's, or at a vacancy the one within 4 Å whose level the vacancy changes most, up or down. It's compared with the O at the same site of the perfect film. A film's spectrum would be the mean over all its O. The initial-state shifts aren't corrected for the charged defect's periodic images or background. In, Ga and Zn count as bonded to O within 2.65, 2.35 and 2.5 Å, and to H within 2.45, 2.2 and 2.25, and H to O within 1.3.", "film's_making": "The film is modelled by 8 cubic, periodic and stoichiometric cells of 180 atoms, with no surface and no hydrogen of their own. A learned potential cooled each from a melt, at 10 K/ps from 1,900 to 700 K, at no pressure. r²SCAN relaxed the cells to zero pressure, though a cube keeps a shear stress of about 1 GPa, and aged them: it put a vacancy (neutral, and +2) or a proton at each O, or a hydride beside each metal atom, relaxed, undid that and relaxed again, and kept any form that was over 0.04 eV lower with no O–O or metal–metal bond. A wider search can still find lower ones. A sputtered or ALD film isn't made so, and its structure may differ.", "known_errors": "At three sites in r²SCAN with a whole hole, a 3×3×3 mesh in place of the four k-points changed the cross-section by 1% on average, and moved the edge and peaks by at most 0.1 eV, though a faint peak can come or go. No larger cell was tried, and no second code has repeated a spectrum.", "lab_check": "Six measured peaks of crystalline β-Ga₂O₃, In₂O₃ and Mg(OH)₂ were compared with our nearest ones. On the scale that we had fixed beforehand, from the highest peaks of ZnO and MgO, r²SCAN's with a whole hole were 1.0 eV off on average, or 30% of the peaks' spacing, which misses our bar of 15%. That matched different peaks of MgO, so after seeing the spectra we set the scale here on ZnO alone. On it the miss is 0.5 eV (15%) with a whole hole in either functional, which is no fresh test. Half a hole does as well on the oxides, but gives no separate first peak in the hydroxide. The heights weren't checked, and we found no measured spectrum of a film like these or of a defect.", "series": "O K edges: oxygen vacancies in amorphous In–Ga oxide (In:Ga = 1:2)", "cell": {"name": "cell 4, site 93", "atoms_with_no_defect": "In24 Ga48 O108", "side_Å": 13.1, "film's_density_g/cm³": 5.82}, "charge": "+2", "metals_about_the_vacant_site_in_the_perfect_film": "InGa2", "atoms_within_4_Å_of_the_defect_or_described_below,_by_their_numbers_in_this_cell,_xyz_in_Å": "the vacant site: 0.00 0.00 0.00; Ga 43: 1.56 1.40 -0.45; O 161: 2.13 -0.05 1.00; Ga 56: 1.01 -1.29 1.79; O 78: -0.06 0.17 2.55; O 106: 0.45 2.44 0.73; Ga 54: -0.65 1.85 2.06; O 134: 0.68 1.81 -2.12; O 169: -2.44 -1.40 -0.78; O 141: 0.15 -1.79 -2.45; O 171: 1.33 -2.76 0.45; O 155: 2.69 0.23 -1.57; In 6: -3.23 0.29 0.11; O 110: -2.41 1.71 1.48; Ga 67: 1.85 -1.00 -2.65; O 76: -0.54 -2.41 2.35; Ga 35: 0.81 -3.13 -1.32; In 7: -1.86 -2.87 0.73; O 75: -2.85 -1.12 1.73; O 89: 3.14 2.36 0.10", "about_this_form": ["The perfect film here is a lower form of the cell, to which the search for this defect led.", "The film doesn't go back once this defect is undone, so its changes include a lasting rearrangement."], "O": "atom 134", "is": "the most changed O within 4 Å", "neighbours_(and_how_many_O_each_metal_has)": "Ga at 1.86 Å (5 O), Ga at 1.93 Å (5 O), In at 2.44 Å (6 O)", "from_the_defect_Å": 2.87, "in_the_perfect_film": "Ga at 1.84 Å (4 O), Ga at 1.88 Å (5 O), In at 2.23 Å (6 O)", "moved_from_there_Å": 0.29, "initial-state_shift_in_r²SCAN_eV": -0.42, "of_which_the_change_from_the_perfect_film_eV": -0.36, "absorption_in_the_perfect_film": {"cross-section_in_Mb_at_every_0.5_eV_from_528_eV": {"r²SCAN, whole hole": "0.00 0.00 0.00 0.00 0.00 0.00 0.02 0.09 0.25 0.46 0.70 0.90 0.93 0.75 0.52 0.48 0.61 0.84 1.00 0.96 1.00 1.14 0.98 0.81 0.67 0.54 0.46 0.38 0.32 0.30 0.30 0.31 0.34 0.31 0.26 0.25 0.28 0.31 0.33 0.33 0.33", "r²SCAN, half a hole": "0.00 0.00 0.00 0.00 0.00 0.02 0.06 0.14 0.26 0.39 0.55 0.74 0.88 0.81 0.62 0.57 0.65 0.83 0.89 0.86 1.08 1.32 1.34 1.20 0.99 0.84 0.69 0.53 0.46 0.41 0.40 0.44 0.42 0.33 0.29 0.31 0.35 0.37 0.37 0.37 0.35", "LAK, whole hole": "0.00 0.00 0.00 0.00 0.00 0.00 0.02 0.09 0.26 0.48 0.70 0.89 0.91 0.74 0.53 0.50 0.62 0.81 0.96 0.93 0.95 1.05 0.90 0.76 0.65 0.53 0.46 0.38 0.32 0.31 0.31 0.31 0.32 0.30 0.26 0.25 0.27 0.29 0.31 0.32 0.32"}, "peaks_in_eV_(and_Mb)": {"r²SCAN, whole hole": "533.8 (0.95), 537.1 (1.00), 538.5 (1.14), 544.0 (0.34)", "r²SCAN, half a hole": "534.1 (0.89), 536.9 (0.90), 538.8 (1.35), 543.6 (0.44)", "LAK, whole hole": "533.8 (0.93), 537.1 (0.97), 538.4 (1.05)"}, "edge_eV": {"r²SCAN, whole hole": 532.0, "r²SCAN, half a hole": 531.95, "LAK, whole hole": 531.97}, "mean_energy_eV": {"r²SCAN, whole hole": 538.5, "r²SCAN, half a hole": 538.9, "LAK, whole hole": 538.45}}, "absorption_with_the_defect": {"cross-section_in_Mb_at_every_0.5_eV_from_528_eV": {"r²SCAN, whole hole": "0.00 0.00 0.00 0.00 0.00 0.03 0.12 0.33 0.64 0.86 0.84 0.74 0.68 0.67 0.69 0.80 0.88 0.76 0.62 0.64 0.69 0.69 0.67 0.61 0.52 0.46 0.43 0.40 0.35 0.32 0.33 0.33 0.32 0.33 0.37 0.38 0.37 0.40 0.44 0.41 0.38", "r²SCAN, half a hole": "0.00 0.00 0.00 0.00 0.02 0.07 0.17 0.34 0.59 0.77 0.82 0.77 0.72 0.69 0.74 0.89 1.01 0.90 0.82 0.87 0.91 0.87 0.80 0.72 0.63 0.62 0.61 0.53 0.45 0.41 0.39 0.37 0.36 0.40 0.43 0.42 0.44 0.48 0.47 0.43 0.41", "LAK, whole hole": "0.00 0.00 0.00 0.00 0.01 0.04 0.16 0.40 0.67 0.80 0.78 0.73 0.71 0.69 0.69 0.79 0.83 0.71 0.59 0.60 0.65 0.66 0.64 0.57 0.49 0.44 0.41 0.39 0.37 0.35 0.33 0.31 0.30 0.31 0.35 0.36 0.35 0.39 0.44 0.41 0.37"}, "peaks_in_eV_(and_Mb)": {"r²SCAN, whole hole": "532.6 (0.88), 536.0 (0.88), 538.2 (0.70), 547.0 (0.44)", "r²SCAN, half a hole": "532.9 (0.82), 536.0 (1.01), 538.0 (0.91), 546.6 (0.49)", "LAK, whole hole": "532.6 (0.81), 535.9 (0.84), 538.3 (0.66), 547.0 (0.44)"}, "edge_eV": {"r²SCAN, whole hole": 531.34, "r²SCAN, half a hole": 531.28, "LAK, whole hole": 531.22}, "mean_energy_eV": {"r²SCAN, whole hole": 538.36, "r²SCAN, half a hole": 538.56, "LAK, whole hole": 538.29}}, "change_from_the_perfect_film_eV": {"edge": {"r²SCAN, whole hole": -0.66, "r²SCAN, half a hole": -0.67, "LAK, whole hole": -0.75}, "mean energy": {"r²SCAN, whole hole": -0.15, "r²SCAN, half a hole": -0.34, "LAK, whole hole": -0.16}}, "run_times": ["r²SCAN ground state, with core levels and field gradients, in VASP, 2 runs (179 to 180 atoms): 645 to 759 s each on 16 vCPUs (AMD EPYC).", "r²SCAN single point with a core hole, and its absorption at that density, in VASP, 2 runs (179 to 180 atoms): 2,532 to 4,198 s each on 16 vCPUs (AMD EPYC).", "r²SCAN single point with half a core hole, and its absorption at that density, in VASP, 2 runs (179 to 180 atoms): 1,939 to 2,214 s each on 16 vCPUs (AMD EPYC, Intel Xeon).", "LAK single point with a core hole, and its absorption at that density, in VASP, 2 runs (179 to 180 atoms): 2,189 to 2,632 s each on 16 vCPUs (AMD EPYC, Intel Xeon).", "LAK ground state, with core levels and field gradients, in VASP, 2 runs (179 to 180 atoms): 691 to 924 s each on 16 vCPUs (AMD EPYC, Intel Xeon)."]}